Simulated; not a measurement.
{"formula": "Ba2LaInS5", "space_group": "Cmc2_1", "property": "Bader charges", "method": {"name": "r²SCAN+rVV10, with Bader's analysis of the density", "program": "our DFT code", "known_error": "In our tests on over 100 crystals, our DFT code's and VASP's mean charges of an element differed by 0.01 e in the median, and by about 0.3 e at most, in perchlorates, where our DFT code's match a calculation with all the electrons."}, "notes": ["Sites are numbered by element in the order of the structure's list, and are given only where an element's atoms differ by 0.05 e or more.", "A Bader charge is not an oxidation state: in a salt it's usually smaller, and in an alloy it also counts how the atoms share the space.", "Our own script averages the atoms' charges, and gives any maximum of the density on a bond between two like atoms of a non-metal or metalloid to those atoms.", "The remaining notes are on the crystal's structure and ground state.", "The gap in r²SCAN+rVV10 is typically 20 to 30% too narrow, by our tests."], "values": {"mean_charges_e": {"Ba": 1.49, "La": 1.89, "In": 1.3, "S": -1.23}, "charges_of_unlike_sites_e": {"S1": -1.04, "S2": -1.33, "S3": -1.28, "S4": -1.36, "S5": -1.16}, "mean_basin_volumes_Å3": {"Ba": 26.3, "La": 21.1, "In": 18.1, "S": 31.2}}, "structure": {"cell": {"a": 4.232, "b": 18.173, "c": 12.894}, "sites": [["Ba", "4a", 0, 0.1118, 0], ["Ba", "4a", 0, 0.1312, 0.3706], ["La", "4a", 0, 0.2122, 0.6669], ["In", "4a", 0, 0.4569, 0.2416], ["S", "4a", 0, 0.0461, 0.6359], ["S", "4a", 0, 0.2882, 0.0197], ["S", "4a", 0, 0.3214, 0.3154], ["S", "4a", 0, 0.365, 0.6831], ["S", "4a", 0, 0.493, 0.9148]], "relaxed_in": "r²SCAN+rVV10", "starting_structure": "a calculated one from the Alexandria database"}, "ground_state": {"method": "r²SCAN+rVV10", "program": "our DFT code", "energy_above_hull_meV_per_atom": 24, "magnetic_order": "none"}, "run_times": {"this_property": ["Our DFT code, r²SCAN+rVV10 single point with Bader charges (18 atoms, 80 k-points): 20 s on 16 vCPUs (AMD EPYC)."]}}